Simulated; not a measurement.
{"formula": "Ag2ZnGeTe4", "space_group": "I-42m", "property": "optical response and colour of a metal", "method": {"name": "r²SCAN+rVV10", "program": "dft", "known_error": "In our tests on 21 metals, its reflectance near 633 nm missed the measured one by 4 percentage points in the median, but by 19 to 28 in copper, TiN and AuAl₂, and in an earlier test by 38 in VN."}, "notes": ["The spectrum is that of independent particles, without local fields or spin–orbit coupling. The free electrons' damping isn't calculated, but taken as 0.1 eV. The transitions between bands are smeared by 0.1 eV, and their lifetimes, which would smooth peaks and dips, are left out.", "A reflectance is a flat surface's at normal incidence, and the colour is that of its mirror reflection in daylight. They and ε are means over polarisations. The film is free-standing and has that mean ε, and the sunlight is AM1.5G. The sphere is far smaller than the wavelength, and a value for a range is a mean over photon energy.", "r²SCAN+rVV10 puts the filled d bands of Ag too high, so any transitions from them begin too low, in a true metal by some tenths of an eV.", "The remaining notes are on the crystal's structure and ground state.", "r²SCAN+rVV10 puts Cu's and Ag's filled d levels too high, so such a compound's gap is typically 0.6 to 1.1 eV too narrow, and can close."], "caution": "Some of these results are doubtful; see the notes after them.", "values": {"unscreened_plasma_energy_of_free_electrons_eV": null, "polarisation_of_plasmon_and_onset": "none, as they are those of the mean ε", "lowest_plasmon_eV": null, "interband_onset_eV": null, "reflectance_percent": {"450 nm": 33, "550 nm": 28, "633 nm": 29, "650 nm": 29}, "permittivity_at_633_nm": {"ε1": 8.9, "ε2": 4.2}, "interband_ε2": {"0.5 eV": 4.1, "0.75 eV": 6.8, "1 eV": 5.5, "1.25 eV": 5.0, "1.5 eV": 5.8, "2 eV": 4.3, "3 eV": 7.7, "5 eV": 9.3}, "colour_CIELAB": {"L*": 61, "a*": 1, "b*": -5, "C*": 6}, "sunlight_absorbed_by_an_opaque_piece_percent": 69, "daylight_through_a_10_nm_film_percent": 58, "width_of_hyperbolic_range_eV": 0.0, "absorption_of_a_small_sphere_in_water_um2_per_um3": {"400 to 700 nm": 6.9, "700 to 1350 nm": 3.7}, "mean_interband_ε2_from_800_to_2500_nm": 5.6}, "structure": {"cell": {"a": 6.111, "c": 12.88}, "sites": [["Ag", "4d", 0, 0.5, 0.25], ["Zn", "2a", 0, 0, 0], ["Ge", "2b", 0, 0, 0.5], ["Te", "8i", 0.2467, 0.2467, 0.3809]], "relaxed_in": "r²SCAN+rVV10", "starting_structure": "a guess, made by putting other elements into a known structure and scaling its cell"}, "ground_state": {"method": "r²SCAN+rVV10", "program": "dft", "energy_above_hull_meV_per_atom": 30, "magnetic_order": "none"}, "notes_on_the_results": {"notes": ["In this method it is a semimetal, whose few free carriers depend on how the Fermi level is smeared. Their plasma energy comes out about 0.3 eV, which is too rough to count as a value, and the plasmon gets none either.", "Up to 8 eV, the mean ε₂ of the transitions between bands has local peaks of 7.2 at 0.8 eV and 12 at 4.3 eV. It is already over 1 at 0.3 eV, the lowest energy that is looked at, so no onset is given.", "The absorption of a small sphere of it in water has no strong, clear peak between 0.5 and 5 eV, but rises to 43 μm² per μm³ by 5 eV. The sphere's plasmon needs ε₁ near −3.5 and a small ε₂.", "From 4.80 eV to 4.87 eV, ε₁ is negative for one polarisation and positive for another, and that is the widest of several such stretches. But to count as hyperbolic it has to be larger in size than ε₂ in both, and no such range is 0.05 eV wide. Within that stretch it comes nearest at 4.84 eV, where ε is 2.6 + 9.7i across c and −0.13 + 10i along c.", "The remaining notes are on the crystal's structure and ground state.", "Another structure of this formula, one built by analogy with a form of Ag₂ZnGeS₄, in space group I-4, lies 30 meV per atom below the crystal."]}, "run_times": {"this_property": ["r²SCAN+rVV10 single point with independent-particle optics (8 atoms, 245 k-points, 66 empty bands): 45 min on 4 vCPUs (AMD EPYC)."]}}